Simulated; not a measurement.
{"formula": "RhGeTe3", "space_group": "R-3", "property": "point defect", "of": {"defect": "Te vacancy"}, "method": {"name": "r²SCAN+rVV10 supercell at one k-point, searched from several starting structures in PBEsol, corrected for its size, and set against HSE06's band edges", "program": "VASP 6.6.1, with our DFT code for the band edges and the permittivity, and pydefect 0.10.1 for the correction", "known_error": "Seven anion vacancies' levels were 0.6 eV from measured ones on average; formation energies were 0.5 eV off for Schottky and Frenkel pairs, nearly all in halides, and a like calculation of neutral oxygen vacancies was 0.8 eV off."}, "notes": ["Charges from +2 to −2 were calculated, in a supercell of 50 atoms whose images lie 10.3 Å apart. There, at one mean-value k-point, away from Γ, VASP relaxed 13 defect structures with PBEsol, and then, with r²SCAN+rVV10, the best at each charge that the defect held. A relaxation stops, often at its first step in the second functional, once it is predicted to gain under 4 meV more in the first or 8 meV in the second, and that gain is counted. One that runs out of steps may have up to 50 meV left. The size correction (after Kumagai and Oba) uses a static permittivity of 12 to 21 by axis.", "The remaining notes are on the crystal's structure and ground state.", "With spin–orbit coupling a gap in r²SCAN+rVV10 is usually too narrow, so it needn't be nearer the real one than the gap without."], "caution": "The crystal's structure or ground state is in some doubt; see the notes after the results.", "structure": {"cell": {"a": 6.815, "c": 19.986}, "sites": [["Rh", "6c", 0, 0, 0.1652], ["Ge", "6c", 0, 0, 0.4403], ["Te", "18f", 0.0042, 0.3801, 0.4192]], "relaxed_in": "r²SCAN+rVV10", "starting_structure": "a calculated one from the Alexandria database"}, "values": {"host_band_gap_eV": 0.6, "stable_charges": [0, -1], "transition_levels": [{"charges": "0/-1", "above_valence_band_eV": 0.55, "below_conduction_band_eV": 0.05}], "formation_energy_with_fermi_level_at_valence_band_top_eV": {"0": 1.97, "-1": 2.52, "-2": 3.61}, "formation_energy_with_fermi_level_in_mid_gap_eV": 1.97, "growth_for_these_energies": {"favours_the_defect": "most", "chemical_potentials_from_elements_at_0_K_eV": {"Te": 0.0}, "in_equilibrium_with": ["the phases into which the crystal would decompose, in its place", "solid GeTe from Alexandria", "solid Rh₃Te₈ from the Materials Project", "solid Rh₂Ge₃Te₃ from our own calculations"]}, "unpaired_electrons": {"0": 0, "-1": 1}}, "ground_state": {"method": "r²SCAN+rVV10", "program": "our DFT code", "energy_above_hull_meV_per_atom": 26, "magnetic_order": "none"}, "notes_on_the_results": {"notes": ["Aligned by the mean electrostatic potential, HSE06's valence-band top lies 0.14 eV below r²SCAN+rVV10's, and its conduction-band bottom 0.16 eV above r²SCAN+rVV10's, whose gap is 0.30 eV with the supercell's settings. These values leave out spin–orbit coupling, which narrows the ground state's gap by 0.20 eV. Unless it is said below, a deep level stays put while those edges move, so its depth changes by that edge's shift.", "At a charge of 0, its nearest Ge (at first 2.61 Å away) moves about 0.45 Å inwards, and its 2 nearest Rh (at first 2.68 Å away) move about 0.1 Å outwards. At a charge of −1, with one unpaired electron and 48% of the atoms' spin on two Rh, its nearest Ge (at first 2.61 Å away) moves about 0.45 Å inwards, and its 2 nearest Rh (at first 2.68 Å away) move about 0.1 Å outwards.", "These energies put the crystal 26 meV per atom above its competing phases of other formulas, which is within the functional's error, so it is taken as level with them, which narrows the chemical potentials' range or fixes them.", "At a charge of −2, where it isn't stable, the last carriers may be the band's own, which only so small a cell holds near the defect. The level (0/−1) lies inside r²SCAN's own conduction band, and would leave the gap if it moved with that edge to HSE06's. The level (0/−1) lies so near the conduction-band bottom that the charge −1 may not be stable.", "The remaining notes are on the crystal's structure and ground state.", "In r²SCAN+rVV10, a gap as narrow as this crystal's is often half the real one, or less."]}, "run_times": {"this_property": ["Our DFT code, r²SCAN single point, 2 runs (10 atoms): 9 s (50 k-points) and 17 s (196 k-points) on 4 vCPUs (AMD EPYC).", "Our DFT code, r²SCAN single point with band energies (10 atoms, 98 k-points, bands at 91 k-points): 9 s on 16 vCPUs (AMD EPYC).", "Our DFT code, r²SCAN single point with band energies, 4 runs (10 atoms, 98 k-points): from 13 s (bands at 15 k-points) to 21 s (bands at 45 k-points) on 4 vCPUs (AMD EPYC), summing to 65 s.", "Our DFT code, HSE06 single point with band energies (10 atoms, 4×4×4 k-mesh, bands at 3 k-points): 2.5 min on 16 vCPUs (Intel Xeon).", "Our DFT code, HSE06 single point (10 atoms, 4×4×4 k-mesh): 84 s on 16 vCPUs (Intel Xeon).", "Our DFT code, r²SCAN single point with band energies (10 atoms, 81 k-points, bands at 4 k-points): 15 s on 4 vCPUs (Intel Xeon).", "Our DFT code, r²SCAN DFPT Γ-point phonons, permittivity and Born charges with their ground state (10 atoms, 196 k-points, further k-points of its own for the field's response): 5.4 min on 16 vCPUs (Intel Xeon).", "pydefect, finite-size charge corrections, 12 runs: 2 to 4 s each on 4 vCPUs, summing to 28 s.", "Its runs, timed or not, include those on the perfect crystal, and any on an element, but not those behind its hull of competing phases."]}}